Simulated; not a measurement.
{"formula": "Sc2TiCo2", "space_group": "Immm", "property": "a calculation that gave no result", "of": {"calculation": "magnetocrystalline anisotropy", "settings": {"functional": "r2SCAN", "self-consistent": false}}, "method": {"name": "magnetocrystalline anisotropy, for the crystal as relaxed in r²SCAN", "program": "dft"}, "notes": ["The remaining notes are on the crystal's structure and ground state.", "r²SCAN puts the magnetic metals Cr, Fe and Co too low in energy beside many of their compounds, so one that has been made can seem unstable, most of all where that element is among its competing phases."], "caution": "The crystal's structure or ground state is in some doubt; see the notes after the results.", "structure": {"cell": {"a": 3.724, "b": 5.275, "c": 8.343}, "sites": [["Sc", "4i", 0, 0, 0.2958], ["Ti", "2b", 0, 0.5, 0.5], ["Co", "4g", 0, 0.2834, 0]], "relaxed_in": "r²SCAN", "starting_structure": "a calculated one from the Alexandria database"}, "ground_state": {"method": "r²SCAN", "program": "dft", "energy_above_hull_meV_per_atom": 122, "magnetic_order": "antiferromagnetic", "kind_of_order_is_decided_in_this_method": false}, "notes_on_the_results": {"notes": ["The anisotropy is not settled, since the spins' response to spin–orbit coupling could not be solved.", "The remaining notes are on the crystal's structure and ground state.", "The magnetic order is undecided, since the lowest states are too close to rank with confidence. DFT often gives a metal weak moments that the real one lacks, so this one's may not be real."]}, "run_times": {"this_calculation": ["r²SCAN single point with force-theorem magnetic anisotropy, stopped by an error (10 atoms, 245 k-points, spin-polarised): 42 s on 16 vCPUs (AMD EPYC)."]}}